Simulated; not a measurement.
{"formula": "RbTlS", "space_group": "P3m1", "property": "electric field gradients and quadrupole couplings", "method": {"name": "r²SCAN+rVV10", "program": "dft", "known_error": "In our tests on 74 crystals, 83 quadrupole couplings of various elements lay typically 10% from the measured ones, and within 25% four times in five, though small ones can be far off."}, "notes": ["The gradients are for atoms at rest. Vzz is the tensor's principal value of largest size. A coupling is the size of eQVzz/h, for the isotope's tabulated quadrupole moment Q (Stone, IAEA, INDC(NDS)-0833, 2021).", "Spin–orbit coupling is left out, which can move the gradients at and beside Tl. In our tests it moved some heavy elements' by next to nothing, and Bi's in Bi₂Se₃ by over half.", "We haven't compared a gradient at Tl with measurement, so the known error doesn't cover it.", "The remaining notes are on the crystal's structure and ground state.", "The gap in r²SCAN+rVV10 is typically 20 to 30% too narrow, by our tests."], "caution": "The crystal's structure or ground state is in some doubt; see the notes after the results.", "values": {"sites": {"Rb": {"Vzz_1e21_V_per_m2": -2.17, "asymmetry": 0.0, "Vzz_axis": "along c", "isotope": "87Rb", "quadrupole_coupling_size_MHz": 7.02, "highest_NQR_line_MHz": 3.51}, "Tl": {"Vzz_1e21_V_per_m2": -13.4, "asymmetry": 0.0}, "S": {"Vzz_1e21_V_per_m2": -2.3, "asymmetry": 0.0, "isotope": "33S", "quadrupole_coupling_size_MHz": 3.85, "highest_NQR_line_MHz": 1.93}}}, "structure": {"cell": {"a": 4.273, "c": 6.312}, "sites": [["Rb", "1a", 0, 0, 0], ["Tl", "1b", "1/3", "2/3", 0.4557], ["S", "1c", "2/3", "1/3", 0.6819]], "relaxed_in": "r²SCAN+rVV10", "starting_structure": "a calculated one, made by putting other elements into a structure from the Materials Project or the Crystallography Open Database and relaxing it with the learned potential PET-OMat"}, "ground_state": {"method": "r²SCAN+rVV10", "program": "dft", "energy_above_hull_meV_per_atom": 45, "magnetic_order": "none"}, "notes_on_the_results": {"notes": ["The remaining notes are on the crystal's structure and ground state.", "The crystal lies 45 meV per atom above another structure of this formula, one from OQMD in space group Pnma."]}, "run_times": {"this_property": ["r²SCAN+rVV10 single point with electric field gradients (3 atoms, 450 k-points): 11 s on 4 vCPUs (Intel Xeon)."]}}